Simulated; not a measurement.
{"formula": "Sr3S2I2", "space_group": "C2/m", "property": "relaxed structure and formation energy", "method": {"name": "r²SCAN+rVV10", "program": "dft"}, "notes": ["A learned potential took the relaxation's first steps, and DFT finished it. No distortion of lower symmetry was looked for, except any that an order of spins or orbitals brings, so the crystal may be unstable against one.", "The values with spin–orbit coupling rest on a further run, with no atom moved. All the others leave it out.", "The hull is built from a list of measured and predicted phases of these elements, in the same method. Most of those were relaxed by a learned potential and then loosely by DFT, which in a few left the potential's cell as it was.", "A label such as Sr1 counts that element's sites, in the structure's order.", "Our list of phases has no other structure of this formula, so none was compared.", "The gap in r²SCAN+rVV10 is typically 20 to 30% too narrow, by our tests."], "values": {"formation_energy_eV_per_atom": -2.191, "energy_above_hull_meV_per_atom": 64, "cohesive_energy_eV_per_atom": 4.32, "band_gap_eV": 3.35, "gap_is_direct": false, "least_direct_gap_eV": 3.62, "density_g_per_cm3": 3.89, "volume_Å3_per_atom": 35.39, "magnetic_order": "none", "formation_energy_with_spin_orbit_eV_per_atom": -2.183, "band_gap_with_spin_orbit_eV": 3.26, "least_direct_gap_with_spin_orbit_eV": 3.52, "dimensions_of_bonding": 3, "is_polar": false, "nearest_neighbours_Å": {"Sr–S": 2.93, "Sr–I": 3.35}, "neighbours": {"Sr1": "4 S at 2.99 Å and 2 I at 3.36 Å [SrS₄I₂ octahedron, angles 86 to 94°]", "Sr2": "3 S (2 at 2.93 and 1 at 2.95 Å) and 3 I (2 at 3.35 and 1 at 3.36 Å) [SrS₃I₃ octahedron, angles 79 to 100°]", "S": "5 Sr (2 at 2.93, 1 at 2.95 and 2 at 2.99 Å)", "I": "4 Sr (2 at 3.35 and 2 at 3.36 Å)"}, "lowest_mixture_of_other_formulas": [{"formula": "SrS", "space_group": "Fm-3m", "share_of_atoms": 0.571, "formation_energy_eV_per_atom": -2.489, "structure_is_from": "the Materials Project"}, {"formula": "SrI2", "space_group": "Pnma", "share_of_atoms": 0.429, "formation_energy_eV_per_atom": -1.944, "structure_is_from": "the Materials Project"}], "energy_above_that_mixture_meV_per_atom": 64}, "structure": {"cell": {"a": 14.441, "b": 4.281, "c": 8.089, "beta": 97.75}, "sites": [["Sr", "2a", 0, 0, 0], ["Sr", "4i", 0.234, 0, 0.7757], ["S", "4i", 0.3691, 0, 0.0828], ["I", "4i", 0.1226, 0, 0.3832]], "relaxed_in": "r²SCAN+rVV10", "before_relaxation": {"source": "a calculated one from the Alexandria database", "space_group": "C2/m", "cell": {"a": 14.62, "b": 4.318, "c": 8.251, "beta": 97.99}, "sites": [["Sr", "2a", 0, 0, 0], ["Sr", "4i", 0.2326, 0, 0.7785], ["S", "4i", 0.3688, 0, 0.0793], ["I", "4i", 0.1259, 0, 0.38]]}}, "notes_on_the_results": {"notes": ["Through its 4 S and 2 I, Sr1 shares edges with 8 Sr, and corners with 6 Sr (Sr–S/I–Sr 169 to 177°). Through its 3 S and 3 I, Sr2 shares edges with 9 Sr, and corners with 3 Sr (Sr–S/I–Sr 169 to 177°).", "The formation energy is relative to fcc Sr (ferromagnetic in r²SCAN+rVV10, unlike the real metal; the moments lower that metal by about 8 meV per Sr atom), orthorhombic S₈ and solid I₂.", "No moments survive from a start with parallel spins.", "The band gap is indirect, from Γ to the zone-boundary point k = (1, 0, 0). The least direct gap lies at the zone-boundary point k = (1, 0, 0). Here k is in the reciprocal axes of the conventional cell."], "on_the_method": {"known_error": "On compounds with a large volume per atom in our tests, it missed measured formation enthalpies by 0.06 eV per atom and volumes by 1.7% on average. Its competing phases and elements may have used any of our builds. Put on one zero, their energies agreed within 0.13 meV per atom in nine of ten, but about one magnetic run in fifty ended in another state."}}, "run_times": {"relaxation_and_ground_state": ["The learned potential PET-MAD, first guess at the structure, which DFT may not use (7 atoms): 11 s on 4 vCPUs (Intel Xeon).", "r²SCAN+rVV10 single point, 2 runs (7 atoms): 7 s (24 k-points) and 14 s (48 k-points, spin-polarised) on 4 vCPUs (Intel Xeon).", "r²SCAN+rVV10 relaxation (7 atoms, 48 k-points, 6 steps): 37 s on 4 vCPUs (Intel Xeon).", "r²SCAN+rVV10 relaxation (7 atoms, 200 k-points, 2 steps): 8 s on 16 vCPUs (Intel Xeon).", "r²SCAN+rVV10 single point with band energies (7 atoms, 48 k-points, bands at 85 k-points): 4 s on 16 vCPUs (AMD EPYC).", "r²SCAN+rVV10 single point with band energies (7 atoms, 48 k-points, bands at 10 k-points): 9 s on 4 vCPUs (Intel Xeon).", "r²SCAN+rVV10+SOC single point with band energies (7 atoms, 24 k-points, bands at 11 k-points): 9 s on 16 vCPUs (Intel Xeon).", "Together these used 11 vCPU-minutes."]}}